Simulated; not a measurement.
{"formula": "NaNb2O4(AsO4)", "space_group": "P2_1/c", "property": "Bader charges", "method": {"name": "r²SCAN, with Bader's analysis of the density", "program": "our DFT code", "known_error": "In our tests on over 100 crystals, our DFT code's and VASP's mean charges of an element differed by 0.01 e in the median, and by about 0.3 e at most, in perchlorates, where our DFT code's match a calculation with all the electrons."}, "notes": ["Sites are numbered by element in the order of the structure's list, and are given only where an element's atoms differ by 0.05 e or more.", "A Bader charge is not an oxidation state: in a salt it's usually smaller, and in an alloy it also counts how the atoms share the space.", "Our own script averages the atoms' charges, and gives any maximum of the density on a bond between two like atoms of a non-metal or metalloid to those atoms.", "The remaining notes are on the crystal's structure and ground state.", "In a wide-gap oxide of Ti, V, Nb, Ta, Mo or W, the gap in r²SCAN is typically 0 to 15% below the measured edge of absorption, by our tests."], "values": {"mean_charges_e": {"Na": 0.91, "Nb": 2.87, "As": 2.89, "O": -1.19}, "charges_of_unlike_sites_e": {"Nb1": 2.92, "Nb2": 2.83, "O1": -1.14, "O2": -1.25, "O3": -1.19, "O4": -1.24, "O5": -1.04, "O6": -1.25, "O7": -1.22, "O8": -1.23}, "mean_basin_volumes_Å3": {"Na": 9.2, "Nb": 9.4, "As": 7.4, "O": 15.1}}, "structure": {"cell": {"a": 4.904, "b": 8.568, "c": 15.104, "beta": 100.26}, "sites": [["Na", "4e", 0.0379, 0.0213, 0.1185], ["Nb", "4e", 0.0434, 0.0725, 0.6397], ["Nb", "4e", 0.4457, 0.2085, 0.4812], ["As", "4e", 0.3913, 0.7382, 0.2338], ["O", "4e", 0.1538, 0.1088, 0.3904], ["O", "4e", 0.1762, 0.6218, 0.7578], ["O", "4e", 0.199, 0.716, 0.9326], ["O", "4e", 0.2728, 0.5565, 0.2462], ["O", "4e", 0.2716, 0.123, 0.0033], ["O", "4e", 0.2939, 0.2434, 0.2014], ["O", "4e", 0.3116, 0.0478, 0.562], ["O", "4e", 0.395, 0.7172, 0.6243]], "relaxed_in": "r²SCAN", "starting_structure": "a calculated one from the Materials Project"}, "ground_state": {"method": "r²SCAN", "program": "our DFT code", "energy_above_hull_meV_per_atom": 0, "magnetic_order": "none"}, "run_times": {"this_property": ["Our DFT code, r²SCAN single point with Bader charges (48 atoms, 72 k-points): 52 s on 16 vCPUs (Intel Xeon)."]}}